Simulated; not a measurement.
{"formula": "La12ZnAl3", "space_group": "P4/mmm", "property": "relaxed structure and formation energy", "method": {"name": "r²SCAN", "program": "dft", "known_error": "On alloys and other crystals with few anions or none in our tests, it missed measured formation enthalpies by 0.05 eV per atom and volumes by 1.5% on average. Its competing phases and elements may have used any of our builds. Put on one zero, their energies agreed within 0.13 meV per atom in nine of ten, but about one magnetic run in fifty ended in another state."}, "notes": ["A learned potential took the relaxation's first steps, and DFT finished it. No distortion of lower symmetry was looked for, except any that an order of spins or orbitals brings, so the crystal may be unstable against one.", "The hull is built from a list of measured and predicted phases of these elements, in the same method. Most of those were relaxed by a learned potential and then loosely by DFT, which in a few left the potential's cell as it was.", "The states at the Fermi level are averaged over about 0.1 eV.", "A label such as La1 counts that element's sites, in the structure's order.", "The formation energy is relative to double hcp La, hcp Zn and fcc Al.", "Our list of phases has no other structure of this formula, so none was compared.", "This is the lowest state found from 11 collinear starts."], "values": {"formation_energy_eV_per_atom": -0.187, "energy_above_hull_meV_per_atom": 53, "cohesive_energy_eV_per_atom": 3.9, "band_gap_eV": 0.0, "states_at_fermi_level_per_eV_per_atom": 1.24, "unenhanced_sommerfeld_coefficient_mJ_per_K2_per_mol_of_atoms": 2.91, "density_g_per_cm3": 6.1, "volume_Å3_per_atom": 30.85, "magnetic_order": "none", "dimensions_of_bonding": 3, "is_polar": false, "nearest_neighbours_Å": {"La–La": 3.48, "La–Al": 3.5, "La–Zn": 3.51}, "neighbours": {"La1": "8 La at 3.51 Å and 4 Zn at 3.53 Å [cuboctahedron]", "La2, La3 and La5": "8 La at 3.48 to 3.55 Å and 4 Al at 3.53 to 3.54 Å [cuboctahedron]", "La4": "8 La (2 at 3.48, 2 at 3.51 and 4 at 3.53 Å), 2 Al at 3.50 Å and 2 Zn at 3.51 Å [cuboctahedron]", "Zn": "12 La (8 at 3.51 and 4 at 3.53 Å) [cuboctahedron]", "Al1 and Al2": "12 La at 3.50 to 3.54 Å [cuboctahedron]"}, "lowest_mixture_of_other_formulas": [{"formula": "La3Al", "space_group": "P6_3/mmc", "share_of_atoms": 0.75, "formation_energy_eV_per_atom": -0.259, "structure_is_from": "the Materials Project"}, {"formula": "La2Zn", "space_group": "I4/mmm", "share_of_atoms": 0.188, "formation_energy_eV_per_atom": -0.242, "structure_is_by_analogy": true}, {"formula": "La", "share_of_atoms": 0.062}], "energy_above_that_mixture_meV_per_atom": 53}, "structure": {"cell": {"a": 4.988, "c": 19.835}, "sites": [["La", "1a", 0, 0, 0], ["La", "1b", 0, 0, 0.5], ["La", "2g", 0, 0, 0.2471], ["La", "4i", 0, 0.5, 0.1245], ["La", "4i", 0, 0.5, 0.3744], ["Zn", "1c", 0.5, 0.5, 0], ["Al", "1d", 0.5, 0.5, 0.5], ["Al", "2h", 0.5, 0.5, 0.248]], "relaxed_in": "r²SCAN", "before_relaxation": {"source": "a calculated one from the Alexandria database", "space_group": "P4/mmm", "cell": {"a": 4.985, "c": 19.794}, "sites": [["La", "1a", 0, 0, 0], ["La", "1b", 0, 0, 0.5], ["La", "2g", 0, 0, 0.2491], ["La", "4i", 0, 0.5, 0.1252], ["La", "4i", 0, 0.5, 0.3746], ["Zn", "1c", 0.5, 0.5, 0], ["Al", "1d", 0.5, 0.5, 0.5], ["Al", "2h", 0.5, 0.5, 0.2479]]}}, "run_times": {"relaxation_and_ground_state": ["The learned potential PET-MAD, first guess at the structure, which DFT may not use (16 atoms): 9 s on 4 vCPUs (Intel Xeon).", "r²SCAN single point, 17 runs (16 atoms): from 15 s (64 k-points, light settings) to 85 s (64 k-points, spin-polarised, light settings) on 4 vCPUs (AMD EPYC), summing to 14 min.", "r²SCAN single point, 8 runs: from 20 s (16 atoms, 64 k-points, spin-polarised, light settings) to 2.1 min (16 atoms, 484 k-points, spin-polarised) on 16 vCPUs (AMD EPYC), summing to 9.6 min.", "r²SCAN relaxation (16 atoms, 98 k-points, 5 steps): 20 s on 16 vCPUs (AMD EPYC).", "r²SCAN single point with band energies (16 atoms, 98 k-points, bands at 75 k-points): 26 s on 16 vCPUs (AMD EPYC).", "Together these used 3.7 vCPU-hours."]}}